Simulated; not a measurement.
{"title": "On NiF₂(110), one Ni atom takes 1 NH₃", "sort": "ligand addition", "process": "A model of a step in thermal atomic layer etching. Materials and reagents are varied systematically, so this pair needn't be a known or workable etch.", "surface": "NiF₂(110). The reacting atom is one of the top Ni atoms, chosen for its low coordination. It starts with 5 F as neighbours, of which no F is terminal.", "notation": "Each energy is that of its equation's right side less the left, so it's negative where energy is released. What isn't in square brackets is a gas.", "series": [{"series": "On fluorides and fluorinated surfaces, a metal atom takes 1 NH₃", "what_changes": "the surface", "here": "NiF₂(110)"}, {"series": "On the (110) face of a rutile difluoride, a metal atom takes 1 NH₃", "what_changes": "the compound", "here": "NiF₂"}, {"series": "On NiF₂(110), one Ni atom takes 1 of a neutral base", "what_changes": "the ligand", "here": "NH₃"}, {"series": "On NiF₂(110), one Ni atom takes one NH₃ after another", "what_changes": "their number", "here": 1}], "method": {"slab": "The slab was cut from the crystal, at r²SCAN+rVV10's lattice, as a stoichiometric and nonpolar one whose ending the learned potential PET-MAD chose. Both its sides were relaxed in r²SCAN+rVV10 before its lowest atoms were held. Its ions start in high spin, in an antiferromagnetic order. The searches for lower electronic states keep that order, and no Hubbard U is used. For this record DFT relaxed all but the 30 held atoms of the slab's 108 (Ni₃₆F₇₂), in a periodic cell of 11.26 by 11.26 Å at 109° (1.20 nm²) that is 30 Å high.", "dft": "Plane-wave PAW DFT in our DFT code, with a cutoff of 570 eV (around which the plane waves fade out), the Γ point alone, Gaussian smearing of 0.02 eV and a dipole correction. Each gas is one molecule in a box, at the same cutoff. Structures were converged on r²SCAN+rVV10's own forces, to 0.03 eV/Å unless a doubt says otherwise, by our optimiser, in which a learned potential only chooses the next point. Each energy is then a single point with a search for lower electronic states, magnetic ones included. The values in HSE06-D3(BJ), rev-vdW-DF2, RPBE and ωB97M-V are such single points on r²SCAN+rVV10's structures, and not those methods' own minima or saddles. RPBE has no dispersion term, so can put a state that dispersion binds, as it does a large adsorbed molecule, far too high.", "search": "Each changed surface was searched with the potential PET-MAD-S 1.6, learned from r²SCAN without spin, with D3(BJ) added, in 144 to 528 relaxations from random starts, short hot dynamics, ligands placed anew and hops of anions. That potential was shown Mg in place of Ni, and Zn for the reacting atom. The lowest forms were then annealed and ranked again by a second learned potential, for further starts. Only forms in which every ligand is whole and bonded to the reacting atom, and no other metal atom has moved by over 1.6 Å, were counted. Those counts include a deeper search, from new starts and with more moves of anions, for the surface without its Ni atom and 2 F. The vacancy was also searched without the limit on moves. More starts were then made from these states' forms and their relatives' (with other ligands, or more or fewer, on this slab or a like one), and most were first relaxed and ranked with a second learned potential. Such a start led DFT to the given form of [the surface without its Ni atom and 2 F]. This record's counts and times leave out that ranking, and the starts that weren't kept. Molecules' shapes and spins were searched with the learned potential OrbMol-v2. DFT relaxed the lowest one or few of each, and its own lowest is given. A lower form may exist.", "crystal": "The bulk crystal is NiF₂ in the space group P4_2/mnm, relaxed in r²SCAN+rVV10, with a 5×5×7 mesh of k-points. It starts as an antiferromagnet, and its largest moment in μB ends at 1.8 in HSE06-D3(BJ), 1.6 in RPBE, 1.6 in rev-vdW-DF2, 1.7 in r²SCAN+rVV10 and 1.8 in ωB97M-V."}, "known_errors": ["This sort of step hasn't been checked against measurements on surfaces.", "A search with twice the effort and another seed led DFT to a form of one of the changed surfaces over 0.1 eV lower in 11 of 46 repeated cases (by up to 1.33 eV). Those repeats were made without any deeper search. On halides, slabs with 1.5 to 2.1 times the atoms changed 12 cases' energies by 0.076 eV on average (2.1% of their mean size), and by at most 0.22. VASP, on the same structures and where it found the same total moments, changed 26 cases' energies by 0.035 eV on average (1.3% of their mean size), and by at most 0.18. A finer k-mesh changed 24 cases' energies by 0.007 eV on average (0.2% of their mean size), and by at most 0.08.", "With two or more ligands on the atom, one search alone can miss a far lower form. ", "Molecules and crystals passed our check of the changes between like cases, against measured or tabulated enthalpies, which include the vibrations that these energies lack. r²SCAN+rVV10's mean errors, with their shares of the enthalpies' mean size, were 0.17 eV (5%) for 19 sublimations of halides, 0.10 eV (9%) for 13 gaseous dimers and adducts, 0.31 eV (33%) for 9 gas reactions that each exchange two to four F for Cl (half of it from InF₃ alone) and 0.33 eV (35%) for 4 reactions that form gaseous acetylacetonates. In the first two groups its values mostly lie above the enthalpies. On r²SCAN+rVV10's structures the four shares were 4, 8, 50 and 52% in HSE06-D3(BJ); 11, 10, 39 and 46% in rev-vdW-DF2; 43, 42, 41 and 53% in RPBE; 4, 5, 35 and 24% in ωB97M-V.", "Energies are electronic ones, extrapolated to no smearing, with no zero-point, thermal or entropy terms and no spin–orbit coupling. They hold for this slab and coverage, and the slab's size wasn't varied for this case.", "These are differences between minima. No barrier was calculated, nor any decomposition of the ligands, and each gas is the one written molecule, though some would condense or form larger ones."], "values": [{"quantity": "energy to take up the last ligand", "definition": "[the starting surface] + NH₃ → [the surface with 1 NH₃ on its Ni atom]", "eV": {"r²SCAN+rVV10": -1.85, "HSE06-D3(BJ)": -1.7, "rev-vdW-DF2": -1.73, "RPBE": -1.2, "ωB97M-V": -1.75}, "agreement": "The 4 methods with dispersion agree on the sign, and span 0.15 eV, or 8% of r²SCAN+rVV10's value. RPBE, without dispersion, has the same sign as r²SCAN+rVV10."}, {"quantity": "energy for the atom to leave with its ligands", "definition": "[the surface with 1 NH₃ on its Ni atom] → [the surface without its Ni atom and 2 F] + NiF₂(NH₃)", "eV": {"r²SCAN+rVV10": 6.04, "HSE06-D3(BJ)": 5.49, "rev-vdW-DF2": 4.65, "RPBE": 2.97, "ωB97M-V": 5.96}, "agreement": "The 4 methods with dispersion agree on the sign, and span 1.39 eV, or 23% of r²SCAN+rVV10's value. RPBE, without dispersion, has the same sign as r²SCAN+rVV10."}, {"quantity": "energy for the atom to leave as its plain halide", "definition": "[the starting surface] → [the surface without its Ni atom and 2 F] + NiF₂", "eV": {"r²SCAN+rVV10": 5.49, "HSE06-D3(BJ)": 5.05, "rev-vdW-DF2": 3.97, "RPBE": 2.62, "ωB97M-V": 5.47}, "agreement": "The 4 methods with dispersion agree on the sign, and span 1.52 eV, or 28% of r²SCAN+rVV10's value. RPBE, without dispersion, has the same sign as r²SCAN+rVV10."}, {"quantity": "energy of the whole removal from this site", "definition": "[the starting surface] + NH₃ → [the surface without its Ni atom and 2 F] + NiF₂(NH₃)", "eV": {"r²SCAN+rVV10": 4.19, "HSE06-D3(BJ)": 3.79, "rev-vdW-DF2": 2.93, "RPBE": 1.77, "ωB97M-V": 4.21}, "agreement": "The 4 methods with dispersion agree on the sign, and span 1.28 eV, or 31% of r²SCAN+rVV10's value. RPBE, without dispersion, has the same sign as r²SCAN+rVV10."}, {"quantity": "energy of the vacancy's healing", "definition": "[the surface without its Ni atom and 2 F] → [the surface without its Ni atom and 2 F, with its other metal atoms free to change sites]", "eV": {"HSE06-D3(BJ)": -0.96, "rev-vdW-DF2": -0.67, "RPBE": -0.61, "ωB97M-V": -1.03}}, {"quantity": "energy of the whole removal from the bulk crystal", "definition": "[one Ni atom's share of the bulk crystal] + NH₃ → NiF₂(NH₃)", "eV": {"r²SCAN+rVV10": 2.23, "HSE06-D3(BJ)": 1.98, "rev-vdW-DF2": 1.41, "RPBE": 0.68, "ωB97M-V": 2.22}, "agreement": "The 4 methods with dispersion agree on the sign, and span 0.82 eV, or 37% of r²SCAN+rVV10's value. RPBE, without dispersion, has the same sign as r²SCAN+rVV10."}], "notes": ["The energies of leaving and removal are to the vacancy at the atom's own site. Adding the energy of healing gives them once its neighbours have moved.", "HSE06-D3(BJ)'s values are less sure, since the program warned of the surface without its Ni atom and 2 F (dispersion reference change)."], "states": {"about": "All of these are r²SCAN+rVV10's, unless a key names another method. An atom's number is its place in the cell, and a bonded neighbour is any atom within about 1.3 times the sum of the covalent radii. Atoms' moments are Hirshfeld's. A slab's gap and edges are those of the whole thin slab at its k-points, surface states and underside included, so they aren't the material's own. Where a molecule has no bound empty level, its LUMO is a state of its box. The dipole is the whole cell's, and is positive where its positive end is on top. Numbers differ from state to state. Positions are those of the reacting atom, its ligands and their bonded neighbours, or of the atoms around a vacancy, with the vacuum along +z.", "each": [{"state": "the starting surface", "formula": "Ni₃₆F₇₂", "bonded_neighbours_Å": {"Ni36": "F79 1.94, F92 1.97, F89 1.97, F96 1.97, F82 1.97"}, "bonds_that_tie_it_to_the_surface_Å": {"Ni36": [1.94, 1.97, 1.97, 1.97, 1.97]}, "bader_charges_e": {"Ni36": 1.47}, "moments_muB": {"cell": 0.0, "Ni36": 1.75, "sizes on the other Ni": "1.72 to 1.75"}, "gap_eV": {"r²SCAN+rVV10": 1.68, "HSE06-D3(BJ)": 4.32}, "band_edges_from_the_vacuum_eV": {"r²SCAN+rVV10": {"highest_filled": -7.09, "lowest_empty": -5.41}, "HSE06-D3(BJ)": {"highest_filled": -8.61, "lowest_empty": -4.3}}, "dipole_e_Å": 0.01, "positions_Å": "Ni36 -0.57 4.46 13.76; F79 -0.59 4.43 11.82; F82 -2.53 4.34 13.92; F89 1.39 4.58 13.86; F92 -1.09 6.36 13.86; F96 -0.04 2.57 13.92"}, {"state": "the surface with 1 NH₃ on its Ni atom", "formula": "Ni₃₆NH₃F₇₂", "bonded_neighbours_Å": {"Ni36": "N109 2.01, F79 2.01, F82 2.02, F96 2.02, F92 2.03, F89 2.03"}, "bonds_that_tie_it_to_the_surface_Å": {"Ni36": [2.01, 2.02, 2.02, 2.03, 2.03]}, "ligands'_bonds_to_metal_atoms_Å": ["NH₃: N109–Ni36 2.01"], "rise_from_its_starting_place_Å": 0.11, "bader_charges_e": {"Ni36": 1.42, "N109": -1.1, "sum over the ligands": 0.17}, "moments_muB": {"cell": 0.0, "Ni36": 1.71, "sizes on the other Ni": "1.72 to 1.75"}, "gap_eV": {"r²SCAN+rVV10": 1.64, "HSE06-D3(BJ)": 4.31}, "band_edges_from_the_vacuum_eV": {"r²SCAN+rVV10": {"highest_filled": -6.32, "lowest_empty": -4.68}, "HSE06-D3(BJ)": {"highest_filled": -7.88, "lowest_empty": -3.57}}, "dipole_e_Å": 0.53, "positions_Å": "Ni36 -0.56 4.48 13.87; F79 -0.60 4.42 11.86; F82 -2.57 4.38 13.89; F89 1.47 4.57 13.74; F92 -1.12 6.42 13.74; F96 0.00 2.54 13.89; N109 -0.41 4.69 15.87; H110 -1.30 4.83 16.33; H111 0.17 5.52 16.02; H112 0.03 3.90 16.32"}, {"state": "NH₃", "formula": "NH₃", "bader_charges_e": {"N1": -1.05}}, {"state": "the surface without its Ni atom and 2 F", "formula": "Ni₃₅F₇₀", "other_starts_relaxed_by_dft_lie_higher_by_eV": [0.14, 0.14, 0.57], "bonded_neighbours_Å": {"F78": "Ni16 1.91, Ni18 1.91", "F91": "Ni27 1.89, Ni30 1.90", "F88": "Ni25 1.89, Ni35 1.90", "F81": "Ni21 1.89, Ni30 1.90", "F95": "Ni19 1.89, Ni35 1.90", "Ni27": "F91 1.89, F98 1.91, F92 1.96, F89 2.01, F90 2.06", "Ni25": "F88 1.89, F97 1.91, F86 1.96, F89 2.01, F87 2.06", "Ni21": "F81 1.89, F96 1.91, F83 1.96, F80 2.01, F82 2.06"}, "moments_muB": {"cell": -2.0, "sizes on the other Ni": "1.72 to 1.76"}, "gap_eV": {"r²SCAN+rVV10": 1.38, "HSE06-D3(BJ)": 4.0}, "dipole_e_Å": 0.45, "positions_Å": "Ni21 -3.81 2.78 13.78; Ni25 2.66 6.13 13.78; Ni27 -0.04 8.06 13.78; F78 -0.59 4.43 11.79; F81 -2.70 4.29 13.97; F88 1.55 4.61 13.94; F91 -1.11 6.51 13.94; F95 -0.04 2.39 13.97"}, {"state": "NiF₂(NH₃)", "formula": "NiNH₃F₂", "other_starts_relaxed_by_dft_lie_higher_by_eV": [0.27], "bonded_neighbours_Å": {"Ni1": "F3 1.76, F2 1.76, N4 2.02"}, "bader_charges_e": {"Ni1": 1.25, "F2": -0.71, "F3": -0.71, "N4": -1.07}, "moments_muB": {"molecule": 2.0, "Ni1": 1.67, "F2": 0.12, "F3": 0.12}, "homo_lumo_gap_eV": {"r²SCAN+rVV10": 2.12, "HSE06-D3(BJ)": 4.95}, "positions_Å": "Ni1 7.37 8.20 8.25; F2 6.23 7.23 7.33; F3 8.15 9.40 9.26; N4 9.05 7.28 7.59; H5 9.36 6.58 8.25; H6 9.80 7.95 7.48; H7 8.86 6.83 6.71"}, {"state": "NiF₂", "formula": "NiF₂", "bonded_neighbours_Å": {"Ni1": "F3 1.70, F2 1.70"}, "bader_charges_e": {"Ni1": 1.26, "F3": -0.63}, "moments_muB": {"molecule": 2.0, "Ni1": 1.64, "F2": 0.18, "F3": 0.18}}, {"state": "the surface without its Ni atom and 2 F, with its other metal atoms free to change sites", "formula": "Ni₃₅F₇₀", "other_starts_relaxed_by_dft_lie_higher_by_eV": [0.0], "bonded_neighbours_Å": {"Ni27": "F91 1.92, F78 1.94, F81 1.98, F99 1.99, F97 2.00", "F78": "Ni27 1.94, Ni16 2.00, Ni18 2.00", "F91": "Ni27 1.92, Ni30 1.92", "F81": "Ni30 1.97, Ni27 1.98, Ni21 2.00", "Ni35": "F74 1.94, F85 1.96, F99 1.96, F93 1.99, F97 1.99", "Ni19": "F95 1.92, F98 1.96, F80 2.02, F94 2.04, F64 2.05, F99 2.05", "Ni25": "F89 1.89, F88 1.92, F86 1.97, F87 2.02, F97 2.03", "F88": "Ni25 1.92, Ni23 1.96"}, "moments_muB": {"cell": -2.0, "sizes on the other Ni": "1.72 to 1.77"}, "gap_eV": {"r²SCAN+rVV10": 1.51, "HSE06-D3(BJ)": 4.19}, "dipole_e_Å": 0.5}]}, "run_times": ["r²SCAN+rVV10 relaxation in our DFT code, with the learned potential PET-MAD choosing the steps, 8 runs (105 to 112 atoms): 218 to 772 s each on 16 vCPUs (AMD EPYC, AMD EPYC 9755, Intel Xeon).", "r²SCAN+rVV10 single point in our DFT code, with a search for lower electronic states, 8 runs (105 to 112 atoms): 169 to 336 s each on 16 vCPUs (AMD EPYC, AMD EPYC 9755, Intel Xeon, Intel Xeon 6975P-C).", "search for low forms with the learned potential PET-MAD and D3(BJ), 6 runs (105 to 112 atoms): 1,153 to 3,221 s each on 16 vCPUs (AMD EPYC, Intel Xeon).", "rev-vdW-DF2 single point in our DFT code, with a search for lower electronic states, 4 runs (105 to 112 atoms): 118 to 186 s each on 16 vCPUs (AMD EPYC, AMD EPYC 9755, Intel Xeon).", "RPBE single point in our DFT code, with a search for lower electronic states, 4 runs (105 to 112 atoms): 66 to 189 s each on 16 vCPUs (AMD EPYC 9755, AMD EPYC 9R45, Intel Xeon, Intel Xeon 6975P-C).", "HSE06-D3(BJ) single point in our DFT code, with a search for lower electronic states, 2 runs (105 to 108 atoms): 355 to 1,352 s each on 16 vCPUs (AMD EPYC, Intel Xeon).", "ωB97M-V single point in our DFT code, with a search for lower electronic states, 2 runs (105 to 108 atoms): 1,122 to 6,798 s each on 16 vCPUs (AMD EPYC, Intel Xeon).", "anneals by molecular dynamics, and relaxations with a learned potential, and not DFT, 3 runs (105 to 112 atoms): 63 to 120 s each on one shared H100.", "HSE06-D3(BJ) single point in our DFT code, with a search for lower electronic states, 2 runs (105 to 112 atoms): 20 to 24 s each on one H100.", "ωB97M-V single point in our DFT code, with a search for lower electronic states, 2 runs (105 to 112 atoms): 47 to 50 s each on one H100.", "search for a molecule's low forms with the learned potential OrbMol-v2, 3 runs (3 to 7 atoms): 17 to 18 s each on 8 vCPUs (AMD EPYC).", "r²SCAN+rVV10 relaxation of a molecule in our DFT code, with the learned potential OrbMol-v2 choosing the steps, 4 runs (3 to 7 atoms): 15 to 145 s each on 16 vCPUs (AMD EPYC).", "r²SCAN+rVV10 single point of a molecule in our DFT code, with a search for lower electronic states, 4 runs (3 to 7 atoms): 36 to 318 s each on 8 vCPUs (AMD EPYC, AMD EPYC 9755).", "rev-vdW-DF2 single point of a molecule in our DFT code, with a search for lower electronic states, 3 runs (3 to 7 atoms): 23 to 71 s each on 8 vCPUs (AMD EPYC, AMD EPYC 9755).", "RPBE single point of a molecule in our DFT code, with a search for lower electronic states, 3 runs (3 to 7 atoms): 12 to 28 s each on 8 vCPUs (AMD EPYC, AMD EPYC 9755).", "HSE06-D3(BJ) single point of a molecule in our DFT code, with a search for lower electronic states (4 atoms): 23 s on 8 vCPUs (AMD EPYC).", "ωB97M-V single point of a molecule in our DFT code, with a search for lower electronic states (4 atoms): 68 s on 8 vCPUs (AMD EPYC).", "HSE06-D3(BJ) single point of a molecule in our DFT code, with a search for lower electronic states (7 atoms): 18 s on one H100.", "ωB97M-V single point of a molecule in our DFT code, with a search for lower electronic states (7 atoms): 25 s on one H100.", "HSE06-D3(BJ) single point of a molecule in our DFT code, with a search for lower electronic states (3 atoms): 16 s on one H200.", "ωB97M-V single point of a molecule in our DFT code, with a search for lower electronic states (3 atoms): 18 s on one H200.", "r²SCAN+rVV10 single point of the bulk crystal in our DFT code, with a search for lower electronic states (6 atoms): 13 s on 16 vCPUs (Intel Xeon).", "rev-vdW-DF2 single point of the bulk crystal in our DFT code, with a search for lower electronic states (6 atoms): 5 s on 16 vCPUs (AMD EPYC).", "RPBE single point of the bulk crystal in our DFT code, with a search for lower electronic states (6 atoms): 11 s on 16 vCPUs (AMD EPYC).", "HSE06-D3(BJ) single point of the bulk crystal in our DFT code, with a search for lower electronic states (6 atoms): 12 s on one H100.", "ωB97M-V single point of the bulk crystal in our DFT code, with a search for lower electronic states (6 atoms): 13 s on one H100."]}